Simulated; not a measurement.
{"formula": "GdRh3B2", "space_group": "P6/mmm", "property": "optical response and colour of a metal", "method": {"name": "r²SCAN", "program": "dft", "known_error": "In our tests on 21 metals, its reflectance near 633 nm missed the measured one by 4 percentage points in the median, but by 19 to 28 in copper, TiN and AuAl₂, and in an earlier test by 38 in VN."}, "notes": ["The spectrum is that of independent particles, without local fields or spin–orbit coupling. The free electrons' damping isn't calculated, but taken as 0.1 eV. The transitions between bands are smeared by 0.1 eV, and their lifetimes, which would smooth peaks and dips, are left out.", "A reflectance is a flat surface's at normal incidence, and the colour is that of its mirror reflection in daylight. They and ε are means over polarisations. The film is free-standing and has that mean ε, and the sunlight is AM1.5G. The sphere is far smaller than the wavelength, and a value for a range is a mean over photon energy.", "These are the figures of the magnetic order that is given, and can change much with that order. The plasma energy and colour can be far off if the moments are false. r²SCAN misplaces the f levels of Gd, so the transitions from or to them are unreliable.", "The lowest plasmon is taken as the first energy at which ε₁ rises through zero with an ε₂ under 2, or under 5 if that zero is sharp. The strongest peak of energy loss can lie far higher. Over 8 eV ε₁ often grazes zero, so the plasmon can be many eV wide, and another zero could have counted. Its energy hasn't been tested against measurement.", "The remaining notes are on the crystal's structure and ground state.", "r²SCAN can choose the wrong magnetic order in a metal."], "structure": {"cell": {"a": 5.461, "c": 3.055}, "sites": [["Gd", "1a", 0, 0, 0], ["Rh", "3g", 0.5, 0, 0.5], ["B", "2c", "1/3", "2/3", 0]], "relaxed_in": "r²SCAN", "starting_structure": "a measured one from the Crystallography Open Database"}, "values": {"unscreened_plasma_energy_of_free_electrons_eV": 4.8, "least_unscreened_plasma_energy_over_polarisations_eV": 3.06, "polarisation_of_plasmon_and_onset": "along c", "lowest_plasmon_eV": 13.01, "interband_onset_eV": null, "reflectance_percent": {"450 nm": 44, "550 nm": 49, "633 nm": 56, "650 nm": 57}, "permittivity_at_633_nm": {"ε1": -2.5, "ε2": 16}, "interband_ε2": {"0.5 eV": 35, "0.75 eV": 31, "1 eV": 24, "1.25 eV": 28, "1.5 eV": 26, "2 eV": 16, "3 eV": 14, "5 eV": 7.5}, "plasmonic_quality_−ε1/ε2_at_633_nm": 0.15, "colour_CIELAB": {"L*": 76, "a*": 3, "b*": 6, "C*": 7}, "sunlight_absorbed_by_an_opaque_piece_percent": 43, "daylight_through_a_10_nm_film_percent": 31, "width_of_hyperbolic_range_eV": 0.0, "absorption_of_a_small_sphere_in_water_um2_per_um3": {"400 to 700 nm": 17, "700 to 1350 nm": 4.5}, "mean_interband_ε2_from_800_to_2500_nm": 28}, "ground_state": {"method": "r²SCAN", "program": "dft", "energy_above_hull_meV_per_atom": 2, "magnetic_order": "ferromagnetic"}, "notes_on_the_results": {"notes": ["The free electrons' plasma energy is 4.80 eV (3.1 across c and 7.1 along c). The plasmon is given for light polarised along c, where the crystal conducts best. That polarisation's ε₁ first rises through zero at 2.78 eV, but with an ε₂ of 7.8 that is too damped to count as a plasmon. The lowest zero that is sharp, or has little loss, is the plasmon at 13.01 eV.", "For light polarised along c, the ε₂ of the transitions between bands is already over 1 at 0.3 eV, the lowest energy that is looked at, so no onset is given. A clear window, in which it stays under 1 just above the plasmon, is looked for only where the plasmon lies under 5 eV.", "At 633 nm, by axis, ε is 1.3 + 18i across c and −10 + 13i along c. Depending on the polarisation, it reflects 51% across c and 66% along c, a contrast of 15 points.", "The absorption of a small sphere of it in water has no strong, clear peak between 0.5 and 5 eV, but rises to 53 μm² per μm³ by 5 eV. The sphere's plasmon needs ε₁ near −3.5 and a small ε₂.", "From 0.47 eV to 2.78 eV, ε₁ is negative for one polarisation and positive for another, and that is the widest of several such stretches. But to count as hyperbolic it has to be larger in size than ε₂ in both, and no such range is 0.05 eV wide. Within that stretch it comes nearest at 1.00 eV, where ε is 15 + 30i across c and −42 + 19i along c."]}, "run_times": {"this_property": ["r²SCAN single point with independent-particle optics (6 atoms, 1,600 k-points, 53 empty bands, spin-polarised): 37 min on 4 vCPUs (AMD EPYC)."]}}